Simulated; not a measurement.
{"formula": "NiSe4", "space_group": "P2_1/c", "property": "Bader charges", "method": {"name": "r²SCAN+rVV10, with Bader's analysis of the density", "program": "our DFT code", "known_error": "In our tests on over 100 crystals, our DFT code's and VASP's mean charges of an element differed by 0.01 e in the median, and by about 0.3 e at most, in perchlorates, where our DFT code's match a calculation with all the electrons."}, "notes": ["A Bader charge is not an oxidation state: in a salt it's usually smaller, and in an alloy it also counts how the atoms share the space.", "Our own script averages the atoms' charges, and gives any maximum of the density on a bond between two like atoms of a non-metal or metalloid to those atoms.", "Electrons between the atoms, as in an electride, count as an atom's unless the density has a maximum there.", "The remaining notes are on the crystal's structure and ground state.", "Without a U, r²SCAN+rVV10 can turn an insulating sulfide or selenide with moments into a metal, as r²SCAN did GaV₄S₈ in our tests, though most such metals had no gap in HSE06 either."], "caution": "The crystal's structure or ground state is in some doubt; see the notes after the results.", "values": {"mean_charges_e": {"Ni": 0.49, "Se": -0.12}, "mean_basin_volumes_Å3": {"Ni": 10.8, "Se": 24.0}}, "structure": {"cell": {"a": 6.447, "b": 4.896, "c": 6.776, "beta": 92}, "sites": [["Ni", "2a", 0, 0, 0], ["Se", "4e", 0.1866, 0.1835, 0.7246], ["Se", "4e", 0.2805, 0.6867, 0.0348]], "relaxed_in": "r²SCAN+rVV10", "starting_structure": "a calculated one from the Alexandria database"}, "ground_state": {"method": "r²SCAN+rVV10", "program": "our DFT code", "energy_above_hull_meV_per_atom": 77, "magnetic_order": "ferromagnetic"}, "notes_on_the_results": {"notes": ["The remaining notes are on the crystal's structure and ground state.", "DFT often gives a metal weak moments that the real one lacks, so this one's may not be real."]}, "run_times": {"this_property": ["Our DFT code, r²SCAN+rVV10 single point with Bader charges (10 atoms, 512 k-points, spin-polarised): 58 s on 16 vCPUs (AMD EPYC)."]}}